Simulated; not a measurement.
{"formula": "Sr3Al4O9", "space_group": "P-1", "property": "electronic permittivity and Born charges", "method": {"name": "HSE06 perturbation theory, with the ions held, on the structure from r²SCAN", "program": "dft", "known_error": "In our tests of HSE06 on 19 crystals without moments, the electronic permittivity was typically 2% from the measured one, and at worst 35% too low."}, "notes": ["The indices and the reflectance, at normal incidence, hold well below the gap and above the vibrations, and the polarisability is by Clausius and Mossotti's relation. A single permittivity is a mean over directions, and the single index and the reflectance follow from the mean electronic permittivity. The principal indices are listed lowest first, and the birefringence is their spread.", "Tensors have x along a and y in the plane of a and b, and a Born tensor is that of the atom at its site's listed position, with a row for each direction of the field. An element's sites are numbered in the structure's order.", "The structure's stability wasn't tested in HSE06.", "The remaining notes are on the crystal's structure and ground state.", "The gap in r²SCAN is typically 20 to 30% too narrow, by our tests."], "values": {"electronic_permittivity": 2.72, "refractive_index": 1.65, "principal_refractive_indices": [1.647, 1.648, 1.653], "birefringence": 0.006, "reflectance_below_the_gap": 0.06, "electronic_polarisability_Å3_per_formula_unit": 20.0, "electronic_permittivity_tensor": [[2.72, 0.01, -0.01], [0.01, 2.72, -0.01], [-0.01, -0.01, 2.72]], "born_charges_e": [{"site": "Sr1", "mean": 2.41, "tensor": [[2.57, -0.1, -0.12], [-0.08, 2.41, 0.06], [-0.1, 0.06, 2.26]]}, {"site": "Sr2", "mean": 2.38, "tensor": [[2.47, -0.03, -0.02], [-0.03, 2.42, 0.05], [-0.01, 0.05, 2.26]]}, {"site": "Sr3", "mean": 2.4, "tensor": [[2.4, 0.17, -0.03], [0.15, 2.19, -0.04], [-0.01, -0.06, 2.6]]}, {"site": "Al1", "mean": 2.46, "tensor": [[2.42, -0.07, 0.11], [-0.05, 2.34, -0.01], [0.03, 0.04, 2.61]]}, {"site": "Al2", "mean": 2.49, "tensor": [[2.33, 0.02, 0.09], [-0.04, 2.69, 0.05], [0.09, -0.02, 2.44]]}, {"site": "Al3", "mean": 2.52, "tensor": [[2.45, 0.02, 0.02], [0.03, 2.6, -0.27], [0.01, -0.23, 2.49]]}, {"site": "Al4", "mean": 2.37, "tensor": [[2.23, 0.05, -0.01], [0.07, 2.39, 0.07], [0, 0.09, 2.51]]}, {"site": "O1", "mean": -1.96, "tensor": [[-2.16, 0.1, 0.15], [0.11, -1.74, 0.07], [0.19, 0.06, -1.97]]}, {"site": "O2", "mean": -1.87, "tensor": [[-1.6, 0.31, -0.14], [0.3, -1.75, 0.08], [-0.16, 0.09, -2.27]]}, {"site": "O3", "mean": -1.84, "tensor": [[-2.07, 0.03, 0.13], [0.04, -2.07, 0.13], [0.09, 0.1, -1.37]]}, {"site": "O4", "mean": -1.86, "tensor": [[-1.89, -0.06, 0.06], [-0.05, -2.02, 0.21], [0.05, 0.24, -1.66]]}, {"site": "O5", "mean": -1.87, "tensor": [[-1.7, -0.24, -0.19], [-0.26, -1.81, -0.2], [-0.2, -0.19, -2.09]]}, {"site": "O6", "mean": -1.96, "tensor": [[-1.96, -0.12, 0.14], [-0.09, -2.0, -0.05], [0.16, -0.06, -1.92]]}, {"site": "O7", "mean": -1.89, "tensor": [[-1.79, 0.15, 0.05], [0.16, -2.17, -0.19], [0.07, -0.18, -1.72]]}, {"site": "O8", "mean": -1.9, "tensor": [[-1.88, -0.08, -0.28], [-0.09, -1.62, 0.04], [-0.26, 0, -2.21]]}, {"site": "O9", "mean": -1.88, "tensor": [[-1.81, -0.17, 0.03], [-0.17, -1.87, -0.01], [0.05, 0.01, -1.95]]}]}, "structure": {"cell": {"a": 6.631, "b": 7.902, "c": 9.542, "alpha": 84.87, "beta": 73.1, "gamma": 73.84}, "sites": [["Sr", "2i", 0.0526, 0.0564, 0.1901], ["Sr", "2i", 0.1812, 0.5686, 0.1693], ["Sr", "2i", 0.3081, 0.2129, 0.4568], ["Al", "2i", 0.2556, 0.7386, 0.4395], ["Al", "2i", 0.3306, 0.5546, 0.7354], ["Al", "2i", 0.3986, 0.1757, 0.8008], ["Al", "2i", 0.4335, 0.8121, 0.9189], ["O", "2i", 0.0265, 0.8097, 0.3748], ["O", "2i", 0.2056, 0.7211, 0.6301], ["O", "2i", 0.2137, 0.3771, 0.7786], ["O", "2i", 0.2586, 0.0194, 0.8881], ["O", "2i", 0.297, 0.6557, 0.901], ["O", "2i", 0.3024, 0.2384, 0.1959], ["O", "2i", 0.3904, 0.5237, 0.3621], ["O", "2i", 0.4152, 0.8036, 0.1064], ["O", "2i", 0.4347, 0.8818, 0.3816]], "relaxed_in": "r²SCAN", "starting_structure": "a guess, made by putting other elements into another crystal's structure, and relaxing or resizing it with learned potentials"}, "ground_state": {"method": "r²SCAN", "program": "dft", "energy_above_hull_meV_per_atom": 0, "magnetic_order": "none"}, "run_times": {"this_property": ["HSE06 single point (32 atoms, 8 k-points): 24 s on 16 vCPUs (AMD EPYC).", "HSE06 DFPT permittivity and Born charges with their ground state (32 atoms, 8 k-points): 11 min on 16 vCPUs (AMD EPYC).", "Together these used 2.9 vCPU-hours."]}}